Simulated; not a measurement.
{"material": "amorphous Si₅₉Sr₃₃Ca₈ oxide", "nominal_atomic_percent": {"Ca": 3.09, "O": 61.39, "Si": 22.78, "Sr": 12.74}, "how_its_cells_were_made": "The learned potential PET-MAD-S 1.6 cooled 6 melts of about 101 atoms (starting temperature 3700 to 4200 K) at 82 to 92 K/ps, with its pressure corrected to DFT's, to 45% of their starting temperature, and then to 300 K in a few ps. VASP, in r²SCAN+rVV10 without spin, then relaxed each glass's atoms and volume at 0 K. Springs kept the hot anions from pairing. So fast a quench leaves more disorder than a real glass has, and the composition may really crystallise or unmix.", "cell": "Number 5 of 6. One cell's values scatter about the glass's.", "atoms_in_the_cell": {"Ca": 3, "O": 61, "Si": 23, "Sr": 12}, "structure": {"method": "A learned potential's quench, last relaxed in r²SCAN+rVV10 by our DFT code.", "cubic_cell_side_angstrom": 11.23, "positions_angstrom": {"Ca": [[9.33, 4.62, 9.66], [8.56, 1.06, 7.79], [5.86, 6.76, 9.88]], "O": [[10.04, 3.82, 1.05], [1.45, 7.56, 9.87], [7.71, 5.76, 5.91], [4.54, 9.65, 4.27], [6.05, 7.6, 5.0], [7.23, 10.42, 3.74], [9.62, 4.68, 7.29], [0.2, 3.53, 9.7], [8.11, 1.12, 2.71], [2.3, 2.47, 7.39], [5.44, 5.04, 4.84], [10.54, 6.01, 2.42], [5.42, 1.02, 2.79], [10.93, 9.06, 8.74], [5.02, 4.68, 7.43], [6.9, 6.98, 0.64], [7.94, 0.93, 5.57], [2.94, 5.41, 5.93], [1.47, 2.68, 4.97], [8.49, 2.5, 9.75], [6.78, 2.99, 0.57], [1.02, 5.18, 0.46], [9.46, 10.91, 9.97], [9.89, 10.98, 4.17], [5.6, 9.68, 9.99], [7.36, 8.29, 8.82], [1.19, 10.73, 3.9], [3.15, 0.6, 5.67], [10.77, 8.48, 2.73], [5.01, 5.29, 1.71], [4.08, 3.04, 5.53], [0.88, 11.17, 10.01], [2.53, 3.05, 10.97], [5.18, 8.99, 7.38], [0.9, 6.71, 6.56], [11.0, 10.75, 1.66], [6.6, 10.51, 1.12], [10.84, 8.61, 0.12], [7.12, 6.02, 3.16], [5.87, 2.91, 9.2], [9.75, 7.22, 4.76], [11.2, 1.72, 2.95], [5.19, 7.77, 2.5], [1.88, 9.0, 1.48], [2.91, 9.96, 8.24], [4.19, 0.18, 0.16], [10.05, 6.76, 9.64], [6.6, 0.8, 10.31], [3.5, 7.15, 4.29], [8.91, 3.65, 4.82], [7.34, 3.39, 7.03], [0.97, 4.1, 2.78], [10.71, 0.2, 7.68], [1.17, 6.88, 4.06], [2.25, 5.13, 9.34], [3.63, 7.29, 8.43], [2.62, 2.03, 2.67], [6.87, 10.84, 7.81], [2.75, 8.35, 6.21], [7.12, 5.18, 9.02], [3.69, 6.88, 10.9]], "Si": [[4.78, 8.12, 4.09], [6.65, 6.13, 4.74], [5.68, 10.96, 11.03], [8.49, 4.29, 6.19], [6.72, 0.17, 2.5], [3.58, 8.68, 7.54], [11.18, 4.74, 1.67], [1.32, 2.61, 3.34], [6.06, 6.48, 1.91], [1.48, 4.14, 10.45], [11.11, 7.9, 9.88], [2.76, 6.62, 9.64], [0.3, 9.18, 1.51], [2.15, 6.89, 5.48], [6.36, 4.08, 8.16], [10.81, 10.7, 9.12], [11.15, 0.1, 3.21], [6.99, 2.39, 10.34], [10.82, 7.11, 3.63], [2.76, 2.13, 5.9], [8.39, 0.31, 4.21], [6.36, 9.48, 8.43], [4.35, 4.59, 5.94]], "Sr": [[3.27, 10.96, 2.79], [2.86, 9.49, 10.61], [2.83, 1.31, 9.3], [0.8, 4.37, 7.13], [10.45, 1.58, 0.04], [8.32, 8.89, 11.07], [8.12, 3.69, 2.59], [1.22, 10.39, 6.26], [2.82, 6.54, 2.02], [5.57, 0.03, 5.7], [4.43, 2.94, 1.38], [9.58, 7.23, 7.06]]}}, "density": {"method": "The volume that VASP's r²SCAN+rVV10 gave after the learned potential's quench.", "known_error": "It was 4% from the measured density (root mean square) in 45 oxide glasses and dense films.", "g_per_cm3": 3.28}, "thermal_conductivity": {"method": "Calculated by the harmonic theory of Allen and Feldman, in r²SCAN+rVV10 without spin, by our plane-wave PAW DFT code. That relaxed the cell's atoms again at its volume, to 0.003 eV/Å, and found its force constants by perturbation theory, at 500 eV and Γ. They were interpolated to 4×4×4 wavevectors, with the long-ranged forces of the Born charges. A mode's diffusivity sums its couplings to the others by the heat flux, and we gave that sum's delta function a Gaussian's standard deviation of 1.3 meV, which is four spacings of the lower half of the modes. The modes have Bose–Einstein statistics, and the structure is frozen at every temperature. Anharmonicity, the long free paths of sound waves, any electrons' heat and a film's interfaces are left out.", "known_error": "It usually reads low, and it failed its check on films. For about 55 bulk oxide glasses at room temperature, it gave a median 0.8 of the measured value, and 0.65 to 1.1 for eight in ten. About a quarter of those were measured as diffusivities, which we multiplied by our own heat capacities. For 19 oxide and nitride films the median was 0.8 too, but that range was 0.5 to 1.6, and it predicted the changes between one laboratory's films no better than assuming none. In–Zn and In–Ga–Zn oxides read 0.45 to 0.75, and no oxide of Hf or Zr could be checked. Other temperatures are nearly unchecked, and the cold values can be much lower still, as Si₃N₄'s was at 100 K.", "at_300_k_w_per_m_k": 0.625, "along_x_y_and_z_at_300_k_w_per_m_k": [0.591, 0.623, 0.662], "by_temperature_w_per_m_k": {"100 K": 0.372, "150 K": 0.473, "200 K": 0.541, "250 K": 0.589, "300 K": 0.625, "400 K": 0.675, "500 K": 0.707, "600 K": 0.728}}, "dielectric_response": {"method": "Perturbation theory in r²SCAN+rVV10 by our DFT code, on a shifted 2×2×2 mesh, with the ions' part from the harmonic modes at Γ. One soft mode can dominate that part in a cell.", "known_error": "These weren't themselves checked against measurements. In 356 oxide cells both constants were a median 2% above those of a method in VASP, whose static constant erred by about 25% against measured oxides. That one was 1.6 to 1.8 times too high for five of nine films with much La or Zr, and only 0.4 to 0.6 of the four highest measured constants, those of Nb₂O₅, SrTa₂O₆, LaLuO₃ and a bismuth borate.", "electronic_dielectric_constant": 2.61, "static_dielectric_constant": 8.5, "mean_born_charges_e": {"Ca": 2.37, "O": -1.75, "Si": 3.06, "Sr": 2.43}}, "run_times": ["r²SCAN+rVV10 relaxation, perturbation theory with a field and Allen–Feldman sums in our DFT code (99 atoms): 571 s on 16 vCPUs (AMD EPYC)."]}